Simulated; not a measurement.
{"material": "amorphous Al₀.₉Si₀.₁O₁.₅₅ on Si", "family": "amorphous insulators on silicon, germanium and other cubic channels", "design": {"channel": "Si", "host": "Al", "guest": "Si", "share": 0.1, "nitrogen": 0}, "what": "one periodic stack of amorphous Al₀.₉Si₀.₁O₁.₅₅ and Si(001), with two interfaces", "formula": "Al48O98Si93", "method": "A stack is periodic, with two abrupt interfaces on Si(001), and has no native oxide, interlayer, hydrogen or fixed charge. The insulator has just enough extra anions to take the electrons of the faces' cut bonds. The insulator was melted and quenched between the faces by the learned potential PET-MAD, with every mass set to 25 u, under restraints that keep the channel whole, its back bonds free of anions, the anions apart and the film unpolarised. Then r²SCAN relaxed it for up to about eight steps at one k-point, with the channel's inner planes held, and lined up the two sides by the potentials at their atoms. The insulator's edges are medians over 6 cells of the glass alone, which PET-MAD quenched and r²SCAN relaxed. They are from PBE0 with 1/ε∞ of exact exchange, in one snapshot of PET-MAD's zero-point and 300 K vibrations. The channel's edges are HSE06's at r²SCAN's lattice, with the valence edge raised as spin–orbit coupling raises r²SCAN's. The code is our DFT code, but for the channel's lattice and spin–orbit shift and the glass's ε∞, which are VASP's.", "check_against_measurements": {"summary": "This method failed its check, against internal photoemission from one group on 12 channels and photoemission from seven groups on silicon. Between channels, a change in the insulator's conduction edge over the channel's valence edge was 0.68 eV off (root mean square), where 0.5 was allowed and predicting no change gives 0.70. A change of insulator was 0.69 eV off for electrons, against 0.64, and 0.87 for holes, against 0.92. Without silica, both were about twice as far off as predicting no change. Against internal photoemission, the conduction edges of insulators other than silica lay 0.5 eV too low on silicon, on average, and 0.5 eV too high on germanium. Barriers for holes were 0.7 eV too high on average, and Al₂O₃'s and HfO₂'s on silicon 0.9 to 2.3 eV too high. Nine of the alloy channels weren't compared, SiGe among them. The channel's gap, which the barrier for electrons subtracts, is unchecked, as are the density, the permittivity and the bonds.", "properties": {}}, "caveats": ["The potential feels no long-range field, and it sets where the ions near the interface end up, and so the interface's dipole. Melting eight pairs again in r²SCAN moved their mean barriers by up to 0.7 eV, and the standard errors leave that out.", "A stack has a gap if r²SCAN gives it over 0.3 eV at its one k-point. The others are averaged in, and the mean is unsound if they are the majority.", "By our own rule, a cell is partly crystallised if its cations' strongest Bragg peak is over half a perfect crystal's. Glassy ones have 0.15 to 0.4 of it, and some lie between.", "The hybrid's gaps of these glasses can miss those of real films by about 2 eV either way. Silica's is 9.9 eV against a measured 8.9 (Afanas'ev and Stesmans, 2000)."], "why_null": "On silicon, melts by this potential put the conduction edges of Al₂O₃, AlN and ZrO₂ 0.9 to 1.7 eV below those from internal photoemission, so such melts' barriers are left null where the cations are mostly Al or mostly Zr.", "against_photoemission": "This very pair wasn't compared. In the check's Al₂O₃ on Si, the insulator's conduction edge over the channel's valence edge is 1.37 eV below the median of 4 series of measurements (whose values span 0.6 eV), and the barrier for holes is 1.87 eV above the median of 6 series of measurements (whose values span 1.0 eV). This design may miss by another amount.", "this_stack": {"electron_barrier_ev": null, "hole_barrier_ev": null, "r2scan_gap_at_one_k_point_ev": 0.581}, "mean_of_all_stacks": {"electron_barrier_ev": null, "hole_barrier_ev": null, "percent_with_a_gap": 100.0}, "partly_crystallised": false, "strongest_bragg_peak_of_the_cations": 0.182, "mean_atom_of_the_channel_faces": {"bonds_to_insulator_anions": 2.0, "bonds_to_insulator_cations": 0.062, "bonds_along_the_face": 0.0, "share_with_under_four_bonds": 0.0}, "largest_force_left_ev_angstrom": 0.065, "quench_ps": 14.1, "structure_from_learned_potential": {"lattice_angstrom": [[10.88, 0.0, 0.0], [0.0, 10.88, 0.0], [0.0, 0.0, 32.268]], "sites_fractional": [["Si", 0.9616, 0.9768, 0.4302], ["Si", 0.2709, 0.2629, 0.4167], ["Si", 0.0174, 0.5161, 0.4188], ["Si", 0.2365, 0.7089, 0.4279], ["Si", 0.5265, 0.0198, 0.4157], ["Si", 0.7332, 0.2252, 0.4243], ["Si", 0.4711, 0.4748, 0.4246], ["Si", 0.7688, 0.7559, 0.4214], ["Si", 0.1249, 0.3727, 0.378], ["Si", 0.3795, 0.1236, 0.3759], ["Si", 0.1265, 0.8735, 0.3896], ["Si", 0.372, 0.6169, 0.3795], ["Si", 0.6279, 0.3764, 0.384], ["Si", 0.8738, 0.1186, 0.3813], ["Si", 0.6298, 0.8675, 0.3787], ["Si", 0.8808, 0.6271, 0.3771], ["Si", 0.9972, 0.2458, 0.3383], ["Si", 0.2452, 0.9942, 0.3399], ["Si", 0.0072, 0.7571, 0.3388], ["Si", 0.2487, 0.4976, 0.336], ["Si", 0.5054, 0.2553, 0.3373], ["Si", 0.7502, 0.9984, 0.337], ["Si", 0.4974, 0.7467, 0.3382], ["Si", 0.7494, 0.4996, 0.3387], ["Si", 0.125, 0.125, 0.295], ["Si", 0.375, 0.375, 0.295], ["Si", 0.125, 0.625, 0.295], ["Si", 0.375, 0.875, 0.295], ["Si", 0.625, 0.125, 0.295], ["Si", 0.875, 0.375, 0.295], ["Si", 0.625, 0.625, 0.295], ["Si", 0.875, 0.875, 0.295], ["Si", 0.0, 0.0, 0.2529], ["Si", 0.25, 0.25, 0.2529], ["Si", 0.0, 0.5, 0.2529], ["Si", 0.25, 0.75, 0.2529], ["Si", 0.5, 0.0, 0.2529], ["Si", 0.75, 0.25, 0.2529], ["Si", 0.5, 0.5, 0.2529], ["Si", 0.75, 0.75, 0.2529], ["Si", 0.125, 0.375, 0.2107], ["Si", 0.375, 0.125, 0.2107], ["Si", 0.125, 0.875, 0.2107], ["Si", 0.375, 0.625, 0.2107], ["Si", 0.625, 0.375, 0.2107], ["Si", 0.875, 0.125, 0.2107], ["Si", 0.625, 0.875, 0.2107], ["Si", 0.875, 0.625, 0.2107], ["Si", 0.0, 0.25, 0.1686], ["Si", 0.25, 0.0, 0.1686], ["Si", 0.0, 0.75, 0.1686], ["Si", 0.25, 0.5, 0.1686], ["Si", 0.5, 0.25, 0.1686], ["Si", 0.75, 0.0, 0.1686], ["Si", 0.5, 0.75, 0.1686], ["Si", 0.75, 0.5, 0.1686], ["Si", 0.125, 0.125, 0.1264], ["Si", 0.375, 0.375, 0.1264], ["Si", 0.125, 0.625, 0.1264], ["Si", 0.375, 0.875, 0.1264], ["Si", 0.625, 0.125, 0.1264], ["Si", 0.875, 0.375, 0.1264], ["Si", 0.625, 0.625, 0.1264], ["Si", 0.875, 0.875, 0.1264], ["Si", 0.9961, 0.0023, 0.0831], ["Si", 0.2489, 0.2527, 0.0833], ["Si", 0.9963, 0.4991, 0.0841], ["Si", 0.2478, 0.7568, 0.084], ["Si", 0.4953, 0.003, 0.0822], ["Si", 0.7517, 0.2517, 0.0834], ["Si", 0.4973, 0.5017, 0.0856], ["Si", 0.7493, 0.754, 0.0836], ["Si", 0.1193, 0.3743, 0.0413], ["Si", 0.3718, 0.1335, 0.0382], ["Si", 0.1228, 0.8818, 0.0403], ["Si", 0.3758, 0.6294, 0.0445], ["Si", 0.6265, 0.3845, 0.0438], ["Si", 0.8773, 0.1305, 0.0391], ["Si", 0.6248, 0.8787, 0.0405], ["Si", 0.8726, 0.6254, 0.0421], ["Si", 0.0146, 0.2396, 0.9939], ["Si", 0.2203, 0.0304, 0.9968], ["Si", 0.0231, 0.7247, 0.0021], ["Si", 0.2338, 0.52, 0.0046], ["Si", 0.5268, 0.2466, 0.0003], ["Si", 0.7285, 0.0277, 0.999], ["Si", 0.5175, 0.7302, 0.0008], ["Si", 0.7252, 0.525, 0.9994], ["Al", 0.0918, 0.5976, 0.8027], ["Al", 0.2146, 0.3317, 0.7877], ["O", 0.9434, 0.8393, 0.6385], ["O", 0.3638, 0.1766, 0.6842], ["O", 0.9597, 0.2967, 0.9518], ["O", 0.7681, 0.8037, 0.806], ["O", 0.4097, 0.1966, 0.592], ["Al", 0.7595, 0.7622, 0.8618], ["Si", 0.4665, 0.0056, 0.5065], ["O", 0.1227, 0.6115, 0.4369], ["O", 0.1076, 0.1966, 0.788], ["O", 0.9791, 0.9968, 0.7943], ["Al", 0.3815, 0.8836, 0.6513], ["O", 0.1494, 0.1265, 0.8696], ["O", 0.7829, 0.2605, 0.4697], ["Al", 0.4448, 0.1623, 0.7344], ["Al", 0.5122, 0.8088, 0.5641], ["O", 0.1076, 0.1975, 0.7039], ["O", 0.3003, 0.46, 0.965], ["Al", 0.105, 0.0635, 0.8232], ["Al", 0.6946, 0.6216, 0.508], ["Al", 0.024, 0.1092, 0.7505], ["O", 0.2708, 0.3201, 0.8366], ["O", 0.5834, 0.5273, 0.6854], ["O", 0.7004, 0.0502, 0.7859], ["Al", 0.6425, 0.925, 0.6363], ["Al", 0.869, 0.3751, 0.4946], ["O", 0.8886, 0.0421, 0.563], ["O", 0.1418, 0.7194, 0.905], ["O", 0.3576, 0.8361, 0.881], ["O", 0.501, 0.003, 0.6453], ["Al", 0.632, 0.6447, 0.7947], ["Al", 0.3163, 0.6353, 0.5993], ["Al", 0.9911, 0.1091, 0.5229], ["O", 0.4459, 0.7922, 0.6919], ["O", 0.4694, 0.9645, 0.4593], ["O", 0.8186, 0.6799, 0.5358], ["O", 0.5478, 0.3064, 0.6545], ["Al", 0.6424, 0.3533, 0.6966], ["O", 0.2356, 0.4179, 0.6786], ["Al", 0.4541, 0.8493, 0.7497], ["O", 0.7949, 0.3504, 0.6798], ["Si", 0.9438, 0.6277, 0.5536], ["O", 0.5063, 0.0194, 0.9242], ["O", 0.6245, 0.1227, 0.4322], ["Al", 0.5172, 0.5412, 0.8587], ["Al", 0.5802, 0.6943, 0.6959], ["O", 0.406, 0.5026, 0.6133], ["O", 0.2144, 0.1917, 0.4578], ["O", 0.8173, 0.394, 0.8745], ["O", 0.3916, 0.1416, 0.5117], ["O", 0.6359, 0.6571, 0.8538], ["O", 0.407, 0.7718, 0.6076], ["Al", 0.3953, 0.9009, 0.9317], ["Al", 0.9409, 0.2537, 0.6815], ["O", 0.9027, 0.7346, 0.8794], ["O", 0.1509, 0.1108, 0.5329], ["Al", 0.6882, 0.3021, 0.8617], ["Al", 0.5126, 0.2059, 0.5508], ["O", 0.1335, 0.6259, 0.9921], ["O", 0.9292, 0.5855, 0.6047], ["O", 0.9929, 0.3894, 0.6504], ["Al", 0.0941, 0.3799, 0.5442], ["O", 0.6756, 0.224, 0.57], ["O", 0.3388, 0.2605, 0.9076], ["O", 0.6442, 0.1673, 0.8885], ["O", 0.8643, 0.8631, 0.4375], ["O", 0.0431, 0.7366, 0.5629], ["O", 0.5905, 0.0656, 0.5282], ["O", 0.5531, 0.3891, 0.87], ["O", 0.5498, 0.6826, 0.5312], ["Si", 0.0009, 0.6838, 0.9142], ["O", 0.3241, 0.5774, 0.5464], ["O", 0.5032, 0.3723, 0.5485], ["Al", 0.6537, 0.9305, 0.8144], ["Al", 0.4867, 0.1776, 0.9095], ["Al", 0.8493, 0.4889, 0.6455], ["O", 0.7569, 0.2903, 0.8092], ["Al", 0.2514, 0.2814, 0.7017], ["O", 0.4731, 0.5778, 0.8056], ["O", 0.761, 0.9851, 0.9518], ["O", 0.6912, 0.4697, 0.6094], ["O", 0.0497, 0.7519, 0.7819], ["Al", 0.1397, 0.4599, 0.6394], ["O", 0.4146, 0.8998, 0.535], ["O", 0.3888, 0.5572, 0.8929], ["O", 0.3878, 0.1004, 0.8567], ["O", 0.4579, 0.7809, 0.9584], ["O", 0.8544, 0.614, 0.6795], ["O", 0.0002, 0.5054, 0.532], ["O", 0.2468, 0.3336, 0.5231], ["Al", 0.3452, 0.4148, 0.5649], ["Al", 0.3692, 0.9431, 0.8386], ["O", 0.9629, 0.7563, 0.9571], ["O", 0.1179, 0.1336, 0.9833], ["O", 0.9862, 0.4878, 0.8121], ["O", 0.628, 0.1393, 0.9909], ["O", 0.9932, 0.0935, 0.6514], ["O", 0.3711, 0.3636, 0.4337], ["O", 0.496, 0.8868, 0.808], ["Al", 0.741, 0.1887, 0.766], ["O", 0.9905, 0.5378, 0.9168], ["Al", 0.4105, 0.6323, 0.502], ["O", 0.683, 0.7955, 0.6671], ["O", 0.7379, 0.5307, 0.7904], ["O", 0.7067, 0.6793, 0.4583], ["Al", 0.9107, 0.9955, 0.618], ["O", 0.1837, 0.4055, 0.5899], ["O", 0.5045, 0.2997, 0.9514], ["O", 0.6026, 0.2398, 0.7347], ["O", 0.211, 0.4981, 0.7749], ["O", 0.5816, 0.7299, 0.7499], ["O", 0.3254, 0.2725, 0.7516], ["O", 0.3104, 0.7634, 0.762], ["O", 0.7553, 0.0356, 0.6271], ["O", 0.9739, 0.2768, 0.5263], ["O", 0.6179, 0.6252, 0.9869], ["Al", 0.2781, 0.6859, 0.8822], ["Si", 0.2464, 0.1893, 0.5065], ["Al", 0.8897, 0.4194, 0.9252], ["Al", 0.1308, 0.0361, 0.6785], ["O", 0.436, 0.0075, 0.7418], ["Al", 0.0336, 0.7146, 0.6161], ["Si", 0.2753, 0.2026, 0.8661], ["O", 0.2279, 0.6508, 0.8311], ["O", 0.8839, 0.1826, 0.7329], ["O", 0.1178, 0.9744, 0.7303], ["O", 0.9754, 0.0418, 0.4748], ["Al", 0.3249, 0.614, 0.7886], ["Al", 0.846, 0.7713, 0.6814], ["O", 0.9423, 0.4487, 0.4546], ["Al", 0.3919, 0.4119, 0.9257], ["Al", 0.5447, 0.4624, 0.6356], ["O", 0.4956, 0.5314, 0.4706], ["O", 0.6376, 0.8949, 0.5824], ["Al", 0.9081, 0.8483, 0.777], ["O", 0.2234, 0.9517, 0.8111], ["O", 0.2741, 0.9729, 0.9548], ["O", 0.6882, 0.9113, 0.8692], ["Al", 0.6657, 0.3868, 0.5621], ["O", 0.3154, 0.7205, 0.4703], ["O", 0.237, 0.9482, 0.6529], ["O", 0.7396, 0.4575, 0.5199], ["Al", 0.1735, 0.8584, 0.768], ["Al", 0.838, 0.4401, 0.8191], ["O", 0.8725, 0.8527, 0.7257], ["Al", 0.6671, 0.0148, 0.9105], ["O", 0.7686, 0.4637, 0.957], ["Al", 0.7178, 0.0583, 0.5683], ["Al", 0.4596, 0.1685, 0.6409], ["O", 0.1725, 0.6298, 0.6289]]}, "structure_after_r2scan": {"lattice_angstrom": [[10.88, 0.0, 0.0], [0.0, 10.88, 0.0], [0.0, 0.0, 32.268]], "sites_fractional": [["Si", 0.9636, 0.9746, 0.4285], ["Si", 0.2737, 0.2616, 0.4153], ["Si", 0.0189, 0.5158, 0.4182], ["Si", 0.2362, 0.7076, 0.4267], ["Si", 0.526, 0.0186, 0.4144], ["Si", 0.7321, 0.2209, 0.4228], ["Si", 0.4718, 0.4724, 0.4234], ["Si", 0.7706, 0.7563, 0.4202], ["Si", 0.125, 0.3707, 0.3782], ["Si", 0.3796, 0.1218, 0.375], ["Si", 0.1277, 0.8722, 0.3898], ["Si", 0.3721, 0.6155, 0.3794], ["Si", 0.6293, 0.3755, 0.384], ["Si", 0.874, 0.1163, 0.3809], ["Si", 0.6291, 0.8658, 0.3785], ["Si", 0.8819, 0.6262, 0.3769], ["Si", 0.9968, 0.2451, 0.3379], ["Si", 0.2443, 0.9932, 0.3392], ["Si", 0.0074, 0.7568, 0.3385], ["Si", 0.2481, 0.4965, 0.3358], ["Si", 0.5059, 0.2554, 0.3369], ["Si", 0.7493, 0.9973, 0.3366], ["Si", 0.4967, 0.7457, 0.3377], ["Si", 0.7498, 0.4995, 0.3383], ["Si", 0.125, 0.125, 0.295], ["Si", 0.375, 0.375, 0.295], ["Si", 0.125, 0.625, 0.295], ["Si", 0.375, 0.875, 0.295], ["Si", 0.625, 0.125, 0.295], ["Si", 0.875, 0.375, 0.295], ["Si", 0.625, 0.625, 0.295], ["Si", 0.875, 0.875, 0.295], ["Si", 0.0, 0.0, 0.2529], ["Si", 0.25, 0.25, 0.2529], ["Si", 0.0, 0.5, 0.2529], ["Si", 0.25, 0.75, 0.2529], ["Si", 0.5, 0.0, 0.2529], ["Si", 0.75, 0.25, 0.2529], ["Si", 0.5, 0.5, 0.2529], ["Si", 0.75, 0.75, 0.2529], ["Si", 0.125, 0.375, 0.2107], ["Si", 0.375, 0.125, 0.2107], ["Si", 0.125, 0.875, 0.2107], ["Si", 0.375, 0.625, 0.2107], ["Si", 0.625, 0.375, 0.2107], ["Si", 0.875, 0.125, 0.2107], ["Si", 0.625, 0.875, 0.2107], ["Si", 0.875, 0.625, 0.2107], ["Si", 0.0, 0.25, 0.1686], ["Si", 0.25, 0.0, 0.1686], ["Si", 0.0, 0.75, 0.1686], ["Si", 0.25, 0.5, 0.1686], ["Si", 0.5, 0.25, 0.1686], ["Si", 0.75, 0.0, 0.1686], ["Si", 0.5, 0.75, 0.1686], ["Si", 0.75, 0.5, 0.1686], ["Si", 0.125, 0.125, 0.1264], ["Si", 0.375, 0.375, 0.1264], ["Si", 0.125, 0.625, 0.1264], ["Si", 0.375, 0.875, 0.1264], ["Si", 0.625, 0.125, 0.1264], ["Si", 0.875, 0.375, 0.1264], ["Si", 0.625, 0.625, 0.1264], ["Si", 0.875, 0.875, 0.1264], ["Si", 0.9952, 0.0021, 0.0825], ["Si", 0.2468, 0.2543, 0.0839], ["Si", 0.9961, 0.4999, 0.0839], ["Si", 0.2495, 0.7542, 0.0834], ["Si", 0.495, 0.0038, 0.0827], ["Si", 0.7542, 0.2498, 0.0845], ["Si", 0.4966, 0.503, 0.0859], ["Si", 0.7485, 0.7555, 0.0831], ["Si", 0.1185, 0.3739, 0.041], ["Si", 0.3707, 0.1352, 0.0397], ["Si", 0.1256, 0.8825, 0.04], ["Si", 0.375, 0.6248, 0.0424], ["Si", 0.6354, 0.3892, 0.0466], ["Si", 0.8732, 0.1308, 0.0378], ["Si", 0.6203, 0.8804, 0.0396], ["Si", 0.8738, 0.6282, 0.0414], ["Si", 0.0165, 0.2372, 0.9944], ["Si", 0.2244, 0.0306, 0.9969], ["Si", 0.0257, 0.7268, 0.0019], ["Si", 0.2312, 0.5156, 0.0022], ["Si", 0.5255, 0.257, 0.0067], ["Si", 0.7191, 0.0316, 0.9979], ["Si", 0.5175, 0.7281, 0.0001], ["Si", 0.7284, 0.5257, 0.9992], ["Al", 0.1043, 0.591, 0.803], ["Al", 0.233, 0.3253, 0.7895], ["O", 0.9515, 0.8334, 0.638], ["O", 0.3775, 0.1682, 0.6849], ["O", 0.9633, 0.2948, 0.9521], ["O", 0.7833, 0.8016, 0.805], ["O", 0.4224, 0.1735, 0.5924], ["Al", 0.7727, 0.7606, 0.8605], ["Si", 0.4691, 0.0007, 0.5051], ["O", 0.1231, 0.6105, 0.4373], ["O", 0.1251, 0.1911, 0.7884], ["O", 0.9951, 0.9926, 0.795], ["Al", 0.3909, 0.8758, 0.6516], ["O", 0.1827, 0.1187, 0.8689], ["O", 0.7839, 0.2541, 0.4685], ["Al", 0.457, 0.1536, 0.7353], ["Al", 0.518, 0.8049, 0.5629], ["O", 0.1198, 0.1893, 0.7034], ["O", 0.2842, 0.4556, 0.9598], ["Al", 0.1263, 0.0577, 0.8237], ["Al", 0.6987, 0.6174, 0.5064], ["Al", 0.0379, 0.1042, 0.7515], ["O", 0.2968, 0.3151, 0.8374], ["O", 0.5927, 0.5171, 0.6843], ["O", 0.711, 0.0446, 0.7836], ["Al", 0.6527, 0.9156, 0.6356], ["Al", 0.8691, 0.369, 0.492], ["O", 0.8952, 0.0385, 0.5621], ["O", 0.1516, 0.7154, 0.9048], ["O", 0.367, 0.833, 0.8797], ["O", 0.5125, 0.9918, 0.6468], ["Al", 0.6431, 0.636, 0.7943], ["Al", 0.3235, 0.6315, 0.5986], ["Al", 0.9954, 0.1073, 0.5209], ["O", 0.4568, 0.7813, 0.6911], ["O", 0.4679, 0.961, 0.458], ["O", 0.8222, 0.673, 0.5355], ["O", 0.5571, 0.2975, 0.6537], ["Al", 0.6521, 0.3463, 0.6954], ["O", 0.2462, 0.4073, 0.6771], ["Al", 0.4671, 0.8387, 0.7485], ["O", 0.8051, 0.3425, 0.6787], ["Si", 0.9496, 0.6239, 0.5524], ["O", 0.5133, 0.0159, 0.9211], ["O", 0.6215, 0.1212, 0.4326], ["Al", 0.5302, 0.5409, 0.8597], ["Al", 0.5908, 0.6838, 0.695], ["O", 0.4128, 0.4981, 0.6121], ["O", 0.2177, 0.1885, 0.4566], ["O", 0.8309, 0.3902, 0.8748], ["O", 0.3949, 0.137, 0.5112], ["O", 0.6483, 0.657, 0.8526], ["O", 0.4147, 0.7669, 0.6071], ["Al", 0.4007, 0.9007, 0.9307], ["Al", 0.9525, 0.2455, 0.6811], ["O", 0.9163, 0.7344, 0.878], ["O", 0.1545, 0.1118, 0.5324], ["Al", 0.6999, 0.2992, 0.8633], ["Al", 0.5173, 0.1966, 0.5504], ["O", 0.1338, 0.6261, 0.9916], ["O", 0.9361, 0.577, 0.6035], ["O", 0.0035, 0.3809, 0.6499], ["Al", 0.0996, 0.3771, 0.542], ["O", 0.6821, 0.2165, 0.5685], ["O", 0.3785, 0.2444, 0.906], ["O", 0.6611, 0.1713, 0.8945], ["O", 0.8639, 0.8636, 0.4377], ["O", 0.0458, 0.7346, 0.563], ["O", 0.5952, 0.0583, 0.5267], ["O", 0.5722, 0.3928, 0.8702], ["O", 0.5547, 0.6794, 0.5301], ["Si", 0.0098, 0.6841, 0.9145], ["O", 0.3304, 0.5775, 0.5455], ["O", 0.5062, 0.363, 0.5495], ["Al", 0.6653, 0.9246, 0.8121], ["Al", 0.5233, 0.1816, 0.9276], ["Al", 0.8602, 0.4805, 0.6449], ["O", 0.7691, 0.2831, 0.8102], ["Al", 0.2646, 0.2732, 0.7017], ["O", 0.4854, 0.5728, 0.8059], ["O", 0.7582, 0.9829, 0.952], ["O", 0.6972, 0.4598, 0.6083], ["O", 0.0623, 0.7443, 0.7808], ["Al", 0.15, 0.4515, 0.6382], ["O", 0.4192, 0.8951, 0.5343], ["O", 0.3994, 0.5542, 0.8929], ["O", 0.4085, 0.0897, 0.8439], ["O", 0.4589, 0.7771, 0.957], ["O", 0.8674, 0.6067, 0.6786], ["O", 0.0121, 0.5058, 0.5309], ["O", 0.2532, 0.3316, 0.5214], ["Al", 0.35, 0.4162, 0.562], ["Al", 0.3833, 0.9328, 0.8355], ["O", 0.9697, 0.7605, 0.9562], ["O", 0.1205, 0.1321, 0.9832], ["O", 0.999, 0.4807, 0.8119], ["O", 0.6121, 0.1447, 0.9835], ["O", 0.0005, 0.0868, 0.6513], ["O", 0.3723, 0.3614, 0.4339], ["O", 0.5105, 0.8715, 0.8058], ["Al", 0.7532, 0.1852, 0.7663], ["O", 0.994, 0.539, 0.9181], ["Al", 0.4141, 0.6336, 0.4998], ["O", 0.6938, 0.7863, 0.6663], ["O", 0.7513, 0.5242, 0.7903], ["O", 0.7096, 0.6801, 0.4579], ["Al", 0.9185, 0.9907, 0.6169], ["O", 0.1912, 0.4011, 0.588], ["O", 0.5036, 0.3225, 0.959], ["O", 0.6145, 0.2355, 0.7346], ["O", 0.2243, 0.4905, 0.7754], ["O", 0.5949, 0.7186, 0.7487], ["O", 0.3387, 0.2656, 0.7516], ["O", 0.3224, 0.7536, 0.7607], ["O", 0.7631, 0.0283, 0.6261], ["O", 0.9764, 0.2757, 0.525], ["O", 0.6209, 0.6254, 0.9865], ["Al", 0.2885, 0.6826, 0.8826], ["Si", 0.2507, 0.1867, 0.5049], ["Al", 0.8952, 0.4189, 0.9263], ["Al", 0.1386, 0.0287, 0.6784], ["O", 0.451, 0.9973, 0.7405], ["Al", 0.0391, 0.7068, 0.6156], ["Si", 0.3133, 0.1901, 0.8637], ["O", 0.2397, 0.6452, 0.8311], ["O", 0.898, 0.179, 0.7334], ["O", 0.1279, 0.9674, 0.73], ["O", 0.9812, 0.0395, 0.4734], ["Al", 0.3371, 0.607, 0.7889], ["Al", 0.8561, 0.764, 0.6813], ["O", 0.942, 0.4505, 0.4544], ["Al", 0.3937, 0.4079, 0.9257], ["Al", 0.5508, 0.4524, 0.6341], ["O", 0.4977, 0.529, 0.4699], ["O", 0.6442, 0.8893, 0.5816], ["Al", 0.9227, 0.8443, 0.7767], ["O", 0.2355, 0.9393, 0.8094], ["O", 0.2827, 0.9749, 0.955], ["O", 0.7002, 0.9102, 0.8669], ["Al", 0.6717, 0.3791, 0.5606], ["O", 0.3153, 0.7208, 0.4696], ["O", 0.2462, 0.9401, 0.6534], ["O", 0.7425, 0.4522, 0.5185], ["Al", 0.1858, 0.8495, 0.7667], ["Al", 0.8503, 0.4339, 0.8198], ["O", 0.8855, 0.8453, 0.7253], ["Al", 0.6738, 0.0098, 0.9082], ["O", 0.7708, 0.4624, 0.9568], ["Al", 0.7232, 0.0513, 0.5669], ["Al", 0.4716, 0.1561, 0.6414], ["O", 0.1792, 0.6229, 0.6282]]}, "definitions": "The barrier for holes is the channel's valence edge less the insulator's, and that for electrons is the insulator's conduction edge less the channel's. By our own rule, the glass's valence edge passes over one filled level for every 20 anions, which in oxides usually puts it 0.2 to 0.7 eV under the highest, and with nitrogen can put it further. Its conduction edge passes over up to as many empty levels that are spread over fewer than ten atoms.", "run_times": ["r²SCAN and HSE06 on the channel's crystal in our DFT code (8 atoms): 26 s on 16 vCPUs (Intel Xeon).", "melt, quench and vibrations of the glass with PET-MAD, 6 runs (125 atoms): 2,697 to 4,099 s each on 4 vCPUs (AMD EPYC).", "r²SCAN relaxation of the glass in our DFT code, 6 runs (125 atoms): 99 to 333 s each on 16 vCPUs (AMD EPYC, Intel Xeon).", "levels of the glass in our DFT code, once with HSE06 and twice with dielectric-dependent PBE0, 6 runs (125 atoms): 133 to 356 s each on 16 vCPUs (AMD EPYC, Intel Xeon).", "melt and quench of the insulator on the channel with PET-MAD, 10 runs (239 atoms): 725 to 1,711 s each on 16 vCPUs (AMD EPYC, Intel Xeon).", "r²SCAN relaxation of the stack in our DFT code, 10 runs (239 atoms): 59 to 265 s each on 16 vCPUs (AMD EPYC, Intel Xeon)."]}